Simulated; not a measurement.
{"formula": "Ti6N", "space_group": "P-31m", "property": "optical response and colour of a metal", "method": {"name": "r²SCAN", "program": "dft", "known_error": "In our tests on 21 metals, its reflectance near 633 nm missed the measured one by 4 percentage points in the median, but by 19 to 28 in copper, TiN and AuAl₂, and in an earlier test by 38 in VN."}, "notes": ["The spectrum is that of independent particles, without local fields or spin–orbit coupling. The free electrons' damping isn't calculated, but taken as 0.1 eV. The transitions between bands are smeared by 0.1 eV, and their lifetimes, which would smooth peaks and dips, are left out.", "A reflectance is a flat surface's at normal incidence, and the colour is that of its mirror reflection in daylight. They and ε are means over polarisations. The film is free-standing and has that mean ε, and the sunlight is AM1.5G. The sphere is far smaller than the wavelength, and a value for a range is a mean over photon energy.", "The lowest plasmon is taken as the first energy at which ε₁ rises through zero with an ε₂ under 2, or under 5 if that zero is sharp. The strongest peak of energy loss can lie far higher. Over 8 eV ε₁ often grazes zero, so the plasmon can be many eV wide, and another zero could have counted. Its energy hasn't been tested against measurement."], "structure": {"cell": {"a": 5.114, "c": 4.752}, "sites": [["Ti", "6k", 0.3269, 0, 0.2587], ["N", "1a", 0, 0, 0]], "relaxed_in": "r²SCAN", "starting_structure": "a calculated one, made by putting other elements into a structure from the Materials Project or the Crystallography Open Database and relaxing it with the learned potential PET-OMat"}, "values": {"unscreened_plasma_energy_of_free_electrons_eV": 2.24, "least_unscreened_plasma_energy_over_polarisations_eV": 2.05, "polarisation_of_plasmon_and_onset": "along c", "lowest_plasmon_eV": 16.61, "interband_onset_eV": null, "reflectance_percent": {"450 nm": 54, "550 nm": 57, "633 nm": 55, "650 nm": 55}, "permittivity_at_633_nm": {"ε1": 3.6, "ε2": 25}, "interband_ε2": {"0.5 eV": 53, "0.75 eV": 49, "1 eV": 37, "1.25 eV": 32, "1.5 eV": 29, "2 eV": 25, "3 eV": 13, "5 eV": 6.9}, "colour_CIELAB": {"L*": 80, "a*": -2, "b*": 2, "C*": 3}, "sunlight_absorbed_by_an_opaque_piece_percent": 43, "daylight_through_a_10_nm_film_percent": 18, "width_of_hyperbolic_range_eV": 0.0, "absorption_of_a_small_sphere_in_water_um2_per_um3": {"400 to 700 nm": 14, "700 to 1350 nm": 4.1}, "mean_interband_ε2_from_800_to_2500_nm": 39}, "ground_state": {"method": "r²SCAN", "program": "dft", "energy_above_hull_meV_per_atom": 22, "magnetic_order": "none"}, "notes_on_the_results": {"notes": ["The free electrons' plasma energy is 2.24 eV (2.0 across c and 2.6 along c). The plasmon is given for light polarised along c, where the crystal conducts best. That polarisation's ε₁ first rises through zero at 0.21 eV, but with an ε₂ of 102 that is too damped to count as a plasmon. The lowest zero that is sharp, or has little loss, is the plasmon at 16.61 eV.", "Up to 8 eV, the mean ε₂ of the transitions between bands has a local peak of 52 at 0.5 eV. For light polarised along c, the ε₂ of the transitions between bands is already over 1 at 0.3 eV, the lowest energy that is looked at, so no onset is given. A clear window, in which it stays under 1 just above the plasmon, is looked for only where the plasmon lies under 5 eV.", "At 633 nm, depending on the polarisation, it reflects 57% across c and 51% along c, a contrast of 6 points.", "The absorption of a small sphere of it in water has no strong, clear peak between 0.5 and 5 eV, but rises to 78 μm² per μm³ by 5 eV. The sphere's plasmon needs ε₁ near −3.5 and a small ε₂.", "From 0.82 eV to 1.70 eV, ε₁ is negative for one polarisation and positive for another, and that is the widest of several such stretches. But to count as hyperbolic it has to be larger in size than ε₂ in both, and no such range is 0.05 eV wide. Within that stretch it comes nearest at 1.12 eV, where ε is 19 + 33i across c and −9.7 + 39i along c."]}, "run_times": {"this_property": ["r²SCAN single point with independent-particle optics (7 atoms, 9×9×9 k-mesh, 64 empty bands): 8.0 min on 4 vCPUs (AMD EPYC)."]}}